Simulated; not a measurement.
{"formula": "Ga2Te2Se", "space_group": "Cc", "property": "Bader charges", "method": {"name": "r²SCAN+rVV10, with Bader's analysis of the density", "program": "our DFT code", "known_error": "In our tests on over 100 crystals, our DFT code's and VASP's mean charges of an element differed by 0.01 e in the median, and by about 0.3 e at most, in perchlorates, where our DFT code's match a calculation with all the electrons."}, "notes": ["Sites are numbered by element in the order of the structure's list, and are given only where an element's atoms differ by 0.05 e or more.", "A Bader charge is not an oxidation state: in a salt it's usually smaller, and in an alloy it also counts how the atoms share the space.", "Our own script averages the atoms' charges, and gives any maximum of the density on a bond between two like atoms of a non-metal or metalloid to those atoms.", "The values leave out spin–orbit coupling.", "The remaining notes are on the crystal's structure and ground state.", "Without spin–orbit coupling, a narrow gap in r²SCAN+rVV10 of a compound of Sb, Te, Hg or Tl can be too wide as well as too narrow."], "structure": {"cell": {"a": 12.319, "b": 7.003, "c": 7.669, "beta": 119.77}, "sites": [["Ga", "4a", 0, 0.078, 0], ["Ga", "4a", 0.1539, 0.4163, 0.4777], ["Te", "4a", 0.2122, 0.0864, 0.6356], ["Te", "4a", 0.3609, 0.3778, 0.1048], ["Se", "4a", 0.0268, 0.4186, 0.1053]], "relaxed_in": "r²SCAN+rVV10", "starting_structure": "a calculated one from the Open Quantum Materials Database"}, "values": {"mean_charges_e": {"Ga": 0.8, "Te": -0.44, "Se": -0.73}, "charges_of_unlike_sites_e": {"Ga1": 0.76, "Ga2": 0.85}, "mean_basin_volumes_Å3": {"Ga": 16.9, "Te": 38.8, "Se": 32.3}}, "ground_state": {"method": "r²SCAN+rVV10", "program": "our DFT code", "energy_above_hull_meV_per_atom": 35, "magnetic_order": "none"}, "notes_on_the_results": {"notes": ["The remaining notes are on the crystal's structure and ground state.", "Another structure of this formula, one from OQMD in space group Cc too but with its atoms arranged differently, lies 20 meV per atom below the crystal."]}, "run_times": {"this_property": ["Our DFT code, r²SCAN+rVV10 single point with Bader charges (10 atoms, 135 k-points): 15 s on 16 vCPUs (AMD EPYC)."]}}